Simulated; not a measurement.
{"formula": "Rb2KRhF6", "space_group": "Fm-3m", "property": "large polarons", "method": {"name": "r²SCAN, by Fröhlich's model and Feynman's solution of it, from the band masses, the Born charges and the vibrations at Γ", "program": "dft", "known_error": "In our tests on six simple semiconductors and halides, the electrons' coupling lay within 20% of the value that follows from measurements in five (listed by Devreese, arXiv:cond-mat/0004497) and was half of it in CuCl (whose measured phonon we took from memory), and holes, edges of d or f bands and compounds of Pb, Bi or Po weren't tested."}, "notes": ["Masses are in electron masses, at the polar phonons' energy from each band edge, and α is the Fröhlich coupling. The model leaves out short-range forces, which can trap a carrier whatever its α.", "The remaining notes are on the crystal's structure and ground state.", "In our tests on compounds of Rh, Ir, Pd, Pt or Au with oxygen or a halogen, the gap in r²SCAN was typically 30 to 50% narrower than HSE06's, which may itself be too wide."], "caution": "Some of these results are doubtful; see the notes after them.", "values": {"electron_frohlich_coupling": null, "electron_polaron_binding_meV": null, "electron_polaron_mass_m_e": null, "hole_frohlich_coupling": null, "hole_polaron_binding_meV": null, "hole_polaron_mass_m_e": null, "mean_longitudinal_polar_phonon_meV": null}, "structure": {"cell": {"a": 8.902}, "sites": [["Rb", "8c", 0.25, 0.25, 0.25], ["K", "4a", 0, 0, 0], ["Rh", "4b", 0.5, 0.5, 0.5], ["F", "24e", 0.2776, 0, 0]], "relaxed_in": "r²SCAN", "starting_structure": "a measured one from the Crystallography Open Database"}, "ground_state": {"method": "r²SCAN", "program": "dft", "energy_above_hull_meV_per_atom": 0, "magnetic_order": "none"}, "notes_on_the_results": {"notes": ["A vibration at Γ is imaginary, at 53i cm⁻¹, so the crystal would distort. That vibration's kinetic energy is 100% F.", "ε∞ is 2.25. What follows is for the undistorted crystal, and leaves out any vibration that stays imaginary with the long wave's own field. By the others, 1/ε∞ − 1/ε₀, as a mean over directions, is 0.327. The longitudinal polar modes that screen most lie between 12 and 72 meV. One mean stands for them only roughly. Of all this, only ε∞ counts as a value.", "Electrons, at X: the conductivity mass is 2.4, and α uses ⟨√m⟩² = 2.7. Summed over the polar modes, α is 14.15, and with a mean phonon of 22 meV the length √(ħ/2mω) is 8.0 Å. The polaron is bound by 536 meV, and its mass is 2300. With the band's anisotropy, the coupling is taken to add to the polaron's mass as α = 15.64 would in a round band. By direction and band, the masses run from about 1.4 to 5.0 or more, so one mass stands for them only roughly. The polaron's binding and mass are unsure, since so strongly coupled a carrier may well trap itself and hop, which a large polaron's model doesn't describe. Another valley at Γ, 0.13 eV further from the gap, is left out. None of these numbers for the electrons counts as a value, since the crystal would distort.", "Holes, at X: their bands are flat in some direction, so they have no mass, and the model doesn't apply."]}, "run_times": {"this_property": ["r²SCAN DFPT Γ-point phonons, permittivity and Born charges with their ground state (10 atoms, 5×5×5 k-mesh, further k-points of its own for the field's response): 18 s on 16 vCPUs (AMD EPYC).", "r²SCAN single point with band energies, 4 runs (10 atoms, 4×4×4 k-mesh): from 5 s (bands at 2 k-points) to 11 s (bands at 56 k-points) on 4 vCPUs (AMD EPYC), summing to 27 s.", "Together these used 6.6 vCPU-minutes."]}}